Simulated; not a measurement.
{"formula": "Hf2TiPd4Sb4", "space_group": "I-42m", "property": "Bader charges", "method": {"name": "r²SCAN, with Bader's analysis of the density", "program": "our DFT code", "known_error": "In our tests on over 100 crystals, our DFT code's and VASP's mean charges of an element differed by 0.01 e in the median, and by about 0.3 e at most, in perchlorates, where our DFT code's match a calculation with all the electrons."}, "notes": ["Sites are numbered by element in the order of the structure's list, and are given only where an element's atoms differ by 0.05 e or more.", "A Bader charge is not an oxidation state: in a salt it's usually smaller, and in an alloy it also counts how the atoms share the space.", "Our own script averages the atoms' charges, and gives any maximum of the density on a bond between two like atoms of a non-metal or metalloid to those atoms.", "The values leave out spin–orbit coupling."], "caution": "The crystal's structure or ground state is in some doubt; see the notes after the results.", "structure": {"cell": {"a": 6.278, "c": 12.354}, "sites": [["Hf", "4d", 0, 0.5, 0.25], ["Ti", "2a", 0, 0, 0], ["Pd", "8i", 0.2343, 0.2343, 0.1268], ["Sb", "4c", 0, 0.5, 0], ["Sb", "4e", 0, 0, 0.2635]], "relaxed_in": "r²SCAN", "starting_structure": "a calculated one from the Open Quantum Materials Database"}, "values": {"mean_charges_e": {"Hf": 1.74, "Ti": 1.5, "Pd": -1.04, "Sb": -0.21}, "charges_of_unlike_sites_e": {"Sb1": -0.25, "Sb2": -0.18}, "mean_basin_volumes_Å3": {"Hf": 14.8, "Ti": 11.5, "Pd": 22.4, "Sb": 28.1}}, "ground_state": {"method": "r²SCAN", "program": "our DFT code", "energy_above_hull_meV_per_atom": 4, "magnetic_order": "none"}, "notes_on_the_results": {"notes": ["The remaining notes are on the crystal's structure and ground state.", "Without spin–orbit coupling, a narrow gap in r²SCAN of a compound of Sb, Te, Hg or Tl can be too wide as well as too narrow."]}, "run_times": {"this_property": ["Our DFT code, r²SCAN single point with Bader charges (11 atoms, 147 k-points): 42 s on 4 vCPUs (AMD EPYC)."]}}